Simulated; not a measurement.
{"formula": "SrLaFe2O6", "space_group": "P2_1/m", "property": "magnetic ground state among collinear orders", "method": {"name": "r²SCAN+U (U = 2.5 eV on Fe)", "program": "dft", "known_error": "On oxides and halides with a U in our tests, it told rightly whether a magnet has a net moment or is an antiferromagnet in 158 of 184, missed measured ordered moments by 0.3 μB on average, and gave an order to 10 of 11 that really have none. Its competing phases and elements may have used any of our builds. Put on one zero, their energies agreed within 0.13 meV per atom in nine of ten, but about one magnetic run in fifty ended in another state."}, "notes": ["The moments are spins alone, and a site's is that within a sphere whose radius is about 0.4 of its atom's shortest bond.", "A label such as Fe1 counts that element's sites, in the structure's order."], "caution": "Some of these results are doubtful; see the notes after them.", "structure": {"cell": {"a": 5.499, "b": 7.753, "c": 5.534, "beta": 89.66}, "sites": [["Sr", "2e", 0.0048, 0.25, 0.5052], ["La", "2e", 0.507, 0.25, 0.0023], ["Fe", "2a", 0, 0, 0], ["Fe", "2d", 0.5, 0, 0.5], ["O", "2e", 0.5142, 0.25, 0.4484], ["O", "2e", 0.9798, 0.25, 0.0447], ["O", "4f", 0.2496, 0.517, 0.2502], ["O", "4f", 0.2636, 0.0324, 0.7636]], "relaxed_in": "r²SCAN+U (U = 2.5 eV on Fe)", "starting_structure": "a guess, made by putting other elements into another crystal's structure, and relaxing or resizing it with learned potentials"}, "values": {"magnetic_order": "antiferromagnetic", "kind_of_order_is_decided_in_this_method": false, "net_moment_μB_per_formula_unit": 0.0, "site_moments_μB": {"Fe1": [3.73, -3.73], "Fe2": [3.74, -3.74], "O1": [0.08, -0.08, 0.0], "O2": [0.07, -0.07, 0.0], "O3": [0.12, -0.12], "O4": [0.12, -0.12]}, "list_of_orders": [{"order": "the ground state's order (spins opposed in half of the Fe1–Fe1 pairs at 3.87 Å, half of the Fe2–Fe2 pairs at 3.87 Å, none of the Fe1–Fe2 pairs at 3.90 Å and none of the Fe1–Fe1 pairs at 5.50 Å)", "energy_meV_per_magnetic_atom": -2.1}, {"order": "parallel spins", "energy_meV_per_magnetic_atom": 0}, {"order": "spins opposed in none of the Fe1–Fe1 pairs at 3.87 Å, none of the Fe2–Fe2 pairs at 3.87 Å, half of the Fe1–Fe2 pairs at 3.90 Å and none of the Fe1–Fe1 pairs at 5.50 Å", "energy_meV_per_magnetic_atom": 3.5}, {"order": "spins opposed in all of the Fe1–Fe1 pairs at 3.87 Å, all of the Fe2–Fe2 pairs at 3.87 Å, all of the Fe1–Fe2 pairs at 3.90 Å and none of the Fe1–Fe1 pairs at 5.50 Å", "energy_meV_per_magnetic_atom": 142}]}, "ground_state": {"method": "r²SCAN+U", "program": "dft", "energy_above_hull_meV_per_atom": 7}, "notes_on_the_results": {"notes": ["By their coarse meshes of k-points, the list's energies can be several meV off.", "The magnetic order is undecided, since the lowest states are too close to rank with confidence. One of them has a net moment of 9.0 μB per formula unit, and the values are for another. Spins are opposed in half of the Fe1–Fe1 pairs at 3.88 Å and in half of the Fe2–Fe2 pairs at 3.88 Å. The spins form (010) layers 3.9 Å apart, two up and two down. The pairs that O bridges at over 140° are Fe–O–Fe at 3.88 Å (163 to 164°), 1/4 opposed; and Fe–O–Fe at 3.91 Å (172°), all parallel.", "This is the lowest state found from 25 collinear starts. The list's distances and energies, per Fe, are from rougher runs with fewer k-points, on the structure relaxed from parallel spins. With the two compared states relaxed and with the full k-points, this state lies 2.9 meV per Fe below parallel spins. The list leaves out further states, from +8.2 up.", "In its magnetic order, a distortion shifts atoms by up to 0.01 Å, which is averaged out in the structure that is given.", "The electrons with a U may settle in several states, and this is the lowest that a search found in this cell.", "The crystal comes out as a metal with its U, which suits insulators: a U favours moments, and an order of charges or orbitals that would open a gap can be missed."]}}